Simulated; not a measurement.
{"formula": "LaPd4Zn2Al", "space_group": "R-3m", "property": "electric field gradients and quadrupole couplings", "method": {"name": "r²SCAN", "program": "our DFT code", "known_error": "In our tests on 74 crystals, 83 quadrupole couplings of various elements lay typically 10% from the measured ones, and within 25% four times in five, though small ones can be far off."}, "notes": ["The gradients are for atoms at rest. Vzz is the tensor's principal value of largest size. A coupling is the size of eQVzz/h, for the isotope's tabulated quadrupole moment Q (Stone, IAEA, INDC(NDS)-0833, 2021). A site's number counts its element's sites in the structure's order."], "caution": "Some of these results are doubtful; see the notes after them.", "structure": {"cell": {"a": 4.279, "c": 26.267}, "sites": [["La", "3a", 0, 0, 0], ["Pd", "6c", 0, 0, 0.1345], ["Pd", "6c", 0, 0, 0.4049], ["Zn", "6c", 0, 0, 0.2369], ["Al", "3b", 0, 0, 0.5]], "relaxed_in": "r²SCAN", "starting_structure": "a calculated one from the Alexandria database"}, "values": {"sites": {"La": {"Vzz_1e21_V_per_m2": -15.5, "asymmetry": 0.0, "isotope": "139La", "quadrupole_coupling_size_MHz": 77.4, "highest_NQR_line_MHz": 16.6}, "Pd1": {"Vzz_1e21_V_per_m2": 0.2, "asymmetry": 0.0, "isotope": "105Pd", "quadrupole_coupling_size_MHz": 3.22, "highest_NQR_line_MHz": 0.967}, "Pd2": {"Vzz_1e21_V_per_m2": 4.32, "asymmetry": 0.0, "isotope": "105Pd", "quadrupole_coupling_size_MHz": 68.9, "highest_NQR_line_MHz": 20.7}, "Zn": {"Vzz_1e21_V_per_m2": 3.56, "asymmetry": 0.0, "isotope": "67Zn", "quadrupole_coupling_size_MHz": 10.5, "highest_NQR_line_MHz": 3.15}, "Al": {"Vzz_1e21_V_per_m2": 0.25, "asymmetry": 0.0, "Vzz_axis": "along c (towards a neighbouring Pd)", "isotope": "27Al", "quadrupole_coupling_size_MHz": 0.87, "highest_NQR_line_MHz": 0.261}}}, "ground_state": {"method": "r²SCAN", "program": "our DFT code", "energy_above_hull_meV_per_atom": 56, "magnetic_order": "none"}, "notes_on_the_results": {"notes": ["By Löwdin's projections, Al's p orbital along the axis of Vzz holds 0.79 electrons, and the two across it 0.86 each on average. These counts move charge from anions to cations, so they compare only between sites with like neighbours, and to about 0.03 electron. In our tests an imbalance of under 0.2 electron followed the gradient poorly.", "The gradient at Pd1 and Pd2 is what is left of large parts that cancel. In our repeats of gradients over 0.3 × 10²¹ V/m² that passed our other checks, our DFT code's and VASP's sizes differed by over a quarter at 3 of 36 sites of Pd and 12 of 55 of Pt.", "At La, Pd1, Pd2 and Zn, a coarser mesh of k-points may change the gradient by up to a quarter, or by 0.04 × 10²¹ V/m² where it is small."]}, "run_times": {"this_property": ["Our DFT code, r²SCAN single point with electric field gradients (8 atoms, 3,200 k-points): 16 s on 16 vCPUs (AMD EPYC).", "Our DFT code, r²SCAN single point with electric field gradients (8 atoms, 1,350 k-points): 22 s on 4 vCPUs (AMD EPYC).", "Our DFT code, r²SCAN single point (8 atoms, 722 k-points): 25 s on 4 vCPUs (AMD EPYC).", "Together these used 7.4 vCPU-minutes."]}}